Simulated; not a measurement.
{"formula": "La2ZnIn3", "space_group": "Fmmm", "property": "orbital make-up of the electronic states", "method": {"name": "r²SCAN, with Löwdin's projections of the states", "program": "our DFT code", "known_error": "In our tests on 61 crystals, our DFT code and VASP agreed within 0.05 eV on a centre and 1 point on a share nine times in ten, but another choice of orbitals often changes a share by 10 to 60% of itself, and typically moves a centre by 0.1 eV, or by 0.3 for an early metal's d and 0.7 for a metal's p."}, "notes": ["Our DFT code projects the states on free atoms' orbitals, made orthogonal by Löwdin's method, and our own script averages over energy, so counts and shares are approximate.", "A shell's centre is the mean energy of the middle 80% of its filled states, over all its element's atoms, and its marks are the means around their 10% and 90% points. Its count includes its share of the bonds, so a formally empty shell has one too.", "In our tests against measurement (in arXiv:1505.05245 and arXiv:2007.11150), r²SCAN put the d states of Zn and Cd 1.6 to 3.2 eV too high.", "Energies are from the Fermi level, and states are counted down to −12 eV, or −17 for La 5d, Zn 3d, In 5s and In 5p. A shell may have gaps between its marks, so its centre is a mean and needn't be a level. Weight in a distant band can pull a mark far out, and the centre too.", "Densities of states are of both spins, and are converged to about 5%, except beside narrow peaks and in dips. Those at the Fermi level are averaged over about 0.1 eV, so beside a steep edge they take in its tail.", "The rest of the states lies in shells that aren't named, such as most elements' outer s, or in no orbital, as between the atoms. Most metals' empty p shells aren't projected on, so their neighbours' counts and shares take in part of that weight.", "The d shell of La is wide enough to take in part of the neighbours' states, so its weight in the filled states and at the Fermi level can be too high.", "The f shell of La is empty in the free atom, so its count is mixed in from other states, and its weight in the filled states and at the Fermi level depends much on the projection.", "These states are calculated without spin–orbit coupling, which would split In 5p."], "caution": "The crystal's structure or ground state is in some doubt; see the notes after the results.", "values": {"filled_shells": {"La 5d": {"electrons_per_atom": 2.3, "centre_eV": -1.74, "lower_mark_eV": -5.8, "upper_mark_eV": -0.2}, "La 4f": {"electrons_per_atom": 0.1, "centre_eV": -1.33, "lower_mark_eV": -4.1, "upper_mark_eV": -0.2}, "Zn 3d": {"electrons_per_atom": 9.9, "centre_eV": -7.4, "lower_mark_eV": -7.5, "upper_mark_eV": -7.2}, "In 5s": {"electrons_per_atom": 1.1, "centre_eV": -5.85, "lower_mark_eV": -7.6, "upper_mark_eV": -2.9}, "In 5p": {"electrons_per_atom": 2.3, "centre_eV": -2.09, "lower_mark_eV": -5.6, "upper_mark_eV": -0.5}}, "states_at_the_fermi_level_per_eV_per_atom": 0.62, "mean_states_per_eV_per_atom_in_ranges_from_the_fermi_level": {"−1.5 to 0 eV": 0.68, "−0.3 to 0 eV": 0.75, "0 to 0.3 eV": 0.56, "0 to 1.5 eV": 0.59}, "shares_at_the_fermi_level_percent": {"La 5d": 61, "In 5p": 25, "La 4f": 4, "In 5s": 1, "the rest": 8}, "states_at_the_fermi_level_per_eV_per_atom_of_its_element": {"La 5d": 1.13, "La 4f": 0.081, "Zn 3d": 0.012, "In 5s": 0.014, "In 5p": 0.31}}, "structure": {"cell": {"a": 8.058, "b": 9.684, "c": 16.771}, "sites": [["La", "8f", 0.25, 0.25, 0.25], ["La", "8g", 0.2506, 0, 0], ["Zn", "8i", 0, 0, 0.1672], ["In", "8i", 0, 0, 0.3285], ["In", "16m", 0, 0.2431, 0.0859]], "relaxed_in": "r²SCAN", "starting_structure": "a calculated one from the Alexandria database"}, "ground_state": {"method": "r²SCAN", "program": "our DFT code", "energy_above_hull_meV_per_atom": 26, "magnetic_order": "none"}, "notes_on_the_results": {"notes": ["Within 1.5 eV of the Fermi level the density of states, per eV and atom and averaged over about 0.1 eV, is highest (1.45) at the upper end of that range. Within 1.5 eV of the Fermi level it is lowest (0.40) at +0.90 eV.", "The remaining notes are on the crystal's structure and ground state.", "Another structure of this formula, one built by analogy with a form of Sr₂ZnIn₃, in space group Cm, lies 13 meV per atom below the crystal."]}, "run_times": {"this_property": ["Our DFT code, r²SCAN single point with density of states (12 atoms, 6×6×6 k-mesh, 12×12×12 k-mesh for the density of states): 2.2 min on 16 vCPUs (Intel Xeon)."]}}